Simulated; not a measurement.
{"formula": "Sr2GaGeP", "space_group": "P2_1/m", "property": "refractive index and optical absorption", "method": {"name": "r²SCAN+rVV10 by independent particles, moved to HSE06's gap, without excitons, local fields, phonons or spin–orbit coupling", "program": "dft", "known_error": "In our tests on 54 crystals with direct gaps over 1.2 eV, it missed the refractive index measured below the gap by 3% on average, while Abbe numbers were about a quarter too high, and absorption near the edge was often only half the measured."}, "notes": ["Coordinates of k are in the reciprocal axes of the conventional cell."], "caution": "The crystal's structure or ground state is in some doubt; see the notes after the results.", "values": {"refractive_index_at_long_wavelengths": 3.6, "electronic_permittivity": 13.0, "refractive_index_at_589_nm": 3.36, "refractive_index_at_589_nm_by_polarisation": {"along b": 3.31, "nearly perpendicular to the ab plane": 3.12, "at 5° from a": 3.86}, "birefringence_at_long_wavelengths": 1.075, "birefringence_at_589_nm": 0.739, "abbe_number": null, "onset_of_direct_absorption_at_1_per_μm_eV": 1.11, "onset_above_band_gap_eV": 0.72, "onset_of_direct_absorption_at_10_per_μm_eV": 1.23, "direct_absorption_at_589_nm_per_μm": 41, "efficiency_of_an_ideal_solar_cell_0.5_μm_thick_by_direct_absorption_percent": 5.6}, "structure": {"cell": {"a": 7.449, "b": 4.237, "c": 9.319, "beta": 107.41}, "sites": [["Sr", "2e", 0.1858, 0.25, 0.4024], ["Sr", "2e", 0.2316, 0.25, 0.9653], ["Ga", "2e", 0.5038, 0.25, 0.7346], ["Ge", "2e", 0.6855, 0.25, 0.301], ["P", "2e", 0.8239, 0.25, 0.8232]], "relaxed_in": "r²SCAN+rVV10", "starting_structure": "a calculated one, made by putting other elements into a structure from the Materials Project or the Crystallography Open Database and relaxing it with the learned potential PET-OMat"}, "ground_state": {"method": "r²SCAN+rVV10", "program": "dft", "energy_above_hull_meV_per_atom": 47, "magnetic_order": "none"}, "notes_on_the_results": {"notes": ["Every transition is moved up by 0.27 eV, which makes the least direct gap 0.88 eV, as in HSE06. The band gap in HSE06 is 0.39 eV, and without phonons nothing is absorbed between the two.", "The transition across r²SCAN+rVV10's least direct gap, at a point near k = (0.07, 0, 0.01), is forbidden or nearly so: its Kane energy 2|p|²/m is under 0.01 eV. The first transition at that point whose mean Kane energy is 1 eV or more lies 0.50 eV higher.", "Some polarisation reaches 1 per μm at 1.10 eV, and at 1.20 eV all of them do, a spread of 0.10 eV. The first polarisation lies along b and the last at 28° from a, 90° apart.", "Up to 8 eV, the mean ε₂, smoothed, has peaks of 14 at 1.6 eV and 12 at 2.8 eV.", "Light of 589 nm lies above the direct gap, so the index there is the real part of a complex one, which we haven't tested and which can change fast with the wavelength. The mean index doesn't rise from 656 nm to 486, where it is 3.44 and 3.17, so it has no Abbe number.", "Sunlight (AM1.5G) offers 67.1 mA/cm² above the band gap of 0.39 eV, of which a film 500 nm thick on a mirror, with no reflection at its front, absorbs 44.4 by direct transitions. With only the radiative loss of a perfect absorber with that gap, a film's efficiency would be 5.6%. With so indirect a gap a real film also absorbs with a phonon's help, as silicon does, and could be far more efficient.", "The onsets share the error of HSE06's gap. In our tests on 27 semiconductors to which it gave under 1 eV, HSE06 missed the measured gap by 0.2 eV on average.", "The remaining notes are on the crystal's structure and ground state.", "In r²SCAN+rVV10, a gap as narrow as this crystal's is often half the real one, or less."]}, "run_times": {"this_property": ["HSE06 single point with band energies, 3 runs (10 atoms, 48 k-points): from 29 s to 38 s (both of those: bands at 9 k-points) on 16 vCPUs (AMD EPYC), summing to 1.7 min.", "r²SCAN+rVV10 single point with independent-particle optics, 2 runs (10 atoms, 120 k-points): 33 s (1 k-point for the optics, 36 empty bands) and 27 min (71 empty bands) on 4 vCPUs (AMD EPYC).", "Together these used 2.3 vCPU-hours."]}}